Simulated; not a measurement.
{"formula": "K3ReClF6", "space_group": "P4/mbm", "property": "effective masses", "method": {"name": "r²SCAN without spin–orbit coupling or phonons, as the bare bands' conductivity masses, averaged over each edge's carriers at 300 K", "program": "The DFT code and BoltzTraP2 26.3.1", "known_error": "We have no test on magnets or on bands as narrow as its electrons' and holes', whose masses depend strongly on the functional, and whose real carriers often hop as small polarons."}, "notes": ["A carrier's mass is the harmonic mean over directions.", "The distance to the next band is the least at one k-point, among the states within 0.1 eV of the edge.", "A density-of-states mass is that of one band with both spins which would hold as many carriers.", "Spin–orbit coupling on its heavy atoms can change the masses markedly.", "Spin–orbit coupling splits a degenerate valence top, and can make the holes' density-of-states mass lighter.", "The moments are held in their order, which a real crystal may have lost at 300 K. Another order, even of nearly the same energy, can halve or double a heavy mass.", "Values are capped at 50 mₑ. A heavier mass is only rough, and the interpolation's noise can make it far too light.", "The remaining notes are on the crystal's structure and ground state.", "With spin–orbit coupling a gap in r²SCAN is usually too narrow, so it needn't be nearer the real one than the gap without.", "The magnetic orders were compared without spin–orbit coupling, which is strong on Re, and can change which is lowest.", "r²SCAN can choose the wrong magnetic order, or give one to a crystal that really has none."], "caution": "The crystal's structure or ground state is in some doubt; see the notes after the results.", "structure": {"cell": {"a": 8.187, "c": 5.991}, "sites": [["K", "2a", 0, 0, 0], ["K", "4h", 0.178, 0.678, 0.5], ["Re", "2d", 0, 0.5, 0], ["Cl", "2b", 0, 0, 0.5], ["F", "4g", 0.1693, 0.6693, 0], ["F", "8k", 0.3859, 0.8859, 0.2427]], "relaxed_in": "r²SCAN", "starting_structure": "a calculated one from the Materials Project"}, "values": {"electron_mass_mₑ": 23, "electron_masses_by_direction_mₑ": {"in the ab plane": "over 50", "along c": 8.3}, "electron_density_of_states_mass_mₑ": 16, "effective_density_of_conduction_states_at_300_K_per_cm3": 1.6e+21, "conduction_bottom_at": "Γ", "distance_to_the_next_conduction_band_of_its_spin_eV": 0.0, "distance_to_the_conduction_bottom_of_the_other_spin_eV": 1.45, "hole_mass_mₑ": 48, "hole_masses_by_direction_mₑ": {"in the ab plane": "over 50", "along c": 17}, "hole_density_of_states_mass_mₑ": 27, "effective_density_of_valence_states_at_300_K_per_cm3": 3.5e+21, "valence_top_at": "M", "distance_to_the_next_valence_band_of_its_spin_eV": 0.0, "distance_to_the_valence_top_of_the_other_spin_eV": 2.15}, "ground_state": {"method": "r²SCAN", "program": "dft", "energy_above_hull_meV_per_atom": 22, "magnetic_order": "ferromagnetic", "kind_of_order_is_decided_in_this_method": false}, "notes_on_the_results": {"notes": ["Electrons, whose edge lies at Γ: 280 mₑ in the ab plane and 8.27 along c, with a harmonic mean of 23.4. Their density-of-states mass, that of one band with both spins which would hold as many carriers as all their valleys do, is 15.7 mₑ. At the edge's own wavevector, the next band of its spin lies 0.01 eV higher. Among the states within 0.1 eV of the edge, that vertical distance falls to zero. The other spin's edge lies about 1.45 eV higher.", "Holes, whose edge lies at M: 430 mₑ in the ab plane and 17.4 along c, with a harmonic mean of 48.2. Their density-of-states mass, that of one band with both spins which would hold as many carriers as all their valleys do, is 26.8 mₑ. Two bands of one spin meet at the edge. The other spin's edge lies about 2.15 eV lower.", "The interpolation failed our checks on a uniform k-mesh of 175 points, so these masses are from one of 350, with any finer points near the band edges.", "The remaining notes are on the crystal's structure and ground state.", "The magnetic order is undecided, since the lowest states are too close to rank with confidence.", "The gap depends on the order: in r²SCAN and on the same k-points, another state, with opposed spins and no net moment, has a gap that is 0.06 eV wider.", "Without a U, the gap in r²SCAN of a compound with moments on an open d shell can be several times too narrow."]}, "run_times": {"this_property": ["r²SCAN single point with band energies, 9 runs (22 atoms, 128 k-points, spin-polarised): from 17 s (bands at 13 k-points) to 66 s (bands at 320 k-points) on 16 vCPUs (AMD EPYC), summing to 6.5 min.", "BoltzTraP2, band interpolation and Boltzmann transport, 2 runs (22 atoms, 12 bands): 3 s (103 irreducible k-points) and 5 s (285 irreducible k-points) on 4 vCPUs (AMD EPYC).", "Together these used 1.8 vCPU-hours."]}}